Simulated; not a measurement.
{"formula": "Ti8Nb2CrSb5", "space_group": "I422", "property": "Bader charges", "method": {"name": "r²SCAN, with Bader's analysis of the density", "program": "our DFT code", "known_error": "In our tests on over 100 crystals, our DFT code's and VASP's mean charges of an element differed by 0.01 e in the median, and by about 0.3 e at most, in perchlorates, where our DFT code's match a calculation with all the electrons."}, "notes": ["Sites are numbered by element in the order of the structure's list, and are given only where an element's atoms differ by 0.05 e or more.", "A Bader charge is not an oxidation state: in a salt it's usually smaller, and in an alloy it also counts how the atoms share the space.", "Our own script averages the atoms' charges, and gives any maximum of the density on a bond between two like atoms of a non-metal or metalloid to those atoms.", "Electrons between the atoms, as in an electride, count as an atom's unless the density has a maximum there.", "The values leave out spin–orbit coupling.", "The remaining notes are on the crystal's structure and ground state.", "r²SCAN puts the magnetic metals Cr, Fe and Co too low in energy beside many of their compounds, so one that has been made can seem unstable, most of all where that element is among its competing phases.", "r²SCAN can give a metal moments that are too large, or that the real one lacks, and can choose the wrong order."], "structure": {"cell": {"a": 10.499, "c": 5.326}, "sites": [["Ti", "16k", 0.0725, 0.2207, 0.7623], ["Nb", "4c", 0, 0.5, 0], ["Cr", "2a", 0, 0, 0], ["Sb", "2b", 0, 0, 0.5], ["Sb", "8j", 0.3324, 0.8324, 0.25]], "relaxed_in": "r²SCAN", "starting_structure": "a calculated one, made by putting other elements into a structure from the Materials Project or the Crystallography Open Database and relaxing it with the learned potential PET-OMat"}, "values": {"mean_charges_e": {"Ti": 1.02, "Nb": 0.34, "Cr": -0.9, "Sb": -1.59}, "charges_of_unlike_sites_e": {"Sb1": -1.73, "Sb2": -1.56}, "mean_basin_volumes_Å3": {"Ti": 12.6, "Nb": 17.8, "Cr": 18.7, "Sb": 27.6}}, "ground_state": {"method": "r²SCAN", "program": "our DFT code", "energy_above_hull_meV_per_atom": 49, "magnetic_order": "antiferromagnetic"}, "run_times": {"this_property": ["Our DFT code, r²SCAN single point with Bader charges (32 atoms, 160 k-points, spin-polarised): 2.9 min on 16 vCPUs (AMD EPYC)."]}}